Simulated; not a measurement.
{"formula": "Zn4P6N12Se", "space_group": "I-43m", "property": "effective masses", "method": {"name": "r²SCAN without spin–orbit coupling or phonons, as the bare bands' conductivity masses, averaged over each edge's carriers at 300 K", "program": "The DFT code and BoltzTraP2 26.3.1"}, "notes": ["The distance to the next band is the least at one k-point, among the states within 0.1 eV of the edge.", "The remaining notes are on the crystal's structure and ground state.", "The gap in r²SCAN is typically 20 to 30% too narrow, by our tests."], "caution": "Some of these results are doubtful; see the notes after them.", "structure": {"cell": {"a": 8.225}, "sites": [["Zn", "8c", 0.1716, 0.1716, 0.1716], ["P", "12d", 0.25, 0.5, 0], ["N", "24g", 0.141, 0.141, 0.4128], ["Se", "2a", 0, 0, 0]], "relaxed_in": "r²SCAN", "starting_structure": "a calculated one from the Open Quantum Materials Database"}, "values": {"electron_mass_mₑ": 0.82, "electron_density_of_states_mass_mₑ": 0.8, "effective_density_of_conduction_states_at_300_K_per_cm3": 1.8e+19, "conduction_bottom_at": "Γ", "distance_to_the_next_conduction_band_eV": 0.3, "hole_mass_mₑ": 3.4, "hole_density_of_states_mass_mₑ": 10, "effective_density_of_valence_states_at_300_K_per_cm3": 8.4e+20, "valence_top_at": "N", "distance_to_the_next_valence_band_eV": 0.0}, "ground_state": {"method": "r²SCAN", "program": "dft", "energy_above_hull_meV_per_atom": 0, "magnetic_order": "none"}, "notes_on_the_results": {"on_the_method": {"known_error": "We have no test on bands as narrow as its holes', whose masses depend strongly on the functional, and whose real carriers often hop as small polarons, while in our tests the electrons' masses of 12 semiconductors were 8% off HSE06's."}}, "run_times": {"this_property": ["r²SCAN single point with band energies, 2 runs (23 atoms, 32 k-points): 15 s (bands at 16 k-points) and 23 s (bands at 26 k-points) on 4 vCPUs (AMD EPYC).", "r²SCAN single point with band energies, 4 runs (23 atoms, 32 k-points): from 15 s (bands at 96 k-points) to 63 s (bands at 320 k-points) on 16 vCPUs (AMD EPYC), summing to 2.6 min.", "BoltzTraP2, band interpolation and Boltzmann transport (23 atoms, 10 bands, 339 irreducible k-points): 10 s on 4 vCPUs (Intel Xeon).", "Together these used 45 vCPU-minutes."]}}